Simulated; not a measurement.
{"formula": "CsNiPS4", "space_group": "I4/mcm", "property": "effective masses", "method": {"name": "r²SCAN+rVV10 without spin–orbit coupling or phonons, as the bare bands' conductivity masses, averaged over each edge's carriers at 300 K", "program": "The DFT code and BoltzTraP2 26.3.1"}, "notes": ["A carrier's mass is the harmonic mean over directions.", "The distance to the next band is the least at one k-point, among the states within 0.1 eV of the edge.", "Coordinates of k are in the reciprocal axes of the conventional cell.", "The remaining notes are on the crystal's structure and ground state.", "The gap in r²SCAN+rVV10 is typically 20 to 30% too narrow, by our tests."], "caution": "Some of these results are doubtful; see the notes after them.", "values": {"electron_mass_mₑ": 1.2, "electron_masses_by_direction_mₑ": {"in the ab plane": 1.3, "along c": 1.0}, "electron_density_of_states_mass_mₑ": 2.1, "effective_density_of_conduction_states_at_300_K_per_cm3": 7.6e+19, "conduction_bottom_at": "zone-boundary point k = (0.5, 0.5, 0)", "distance_to_the_next_conduction_band_eV": 0.3, "hole_mass_mₑ": 5.2, "hole_masses_by_direction_mₑ": {"in the ab plane": 39, "along c": 1.9}, "hole_density_of_states_mass_mₑ": 9.3, "effective_density_of_valence_states_at_300_K_per_cm3": 7.1e+20, "valence_top_at": "zone-boundary point k = (0, 0, 1)", "distance_to_the_next_valence_band_eV": 0.1}, "structure": {"cell": {"a": 8.434, "c": 11.793}, "sites": [["Cs", "4a", 0, 0, 0.25], ["Ni", "4d", 0, 0.5, 0], ["P", "4b", 0, 0.5, 0.25], ["S", "16l", 0.1278, 0.6278, 0.1343]], "relaxed_in": "r²SCAN+rVV10", "starting_structure": "a calculated one from the Open Quantum Materials Database"}, "ground_state": {"method": "r²SCAN+rVV10", "program": "dft", "energy_above_hull_meV_per_atom": 48, "magnetic_order": "none"}, "notes_on_the_results": {"notes": ["The gap of these bands, 1.25 eV, is well under HSE06's with spin–orbit coupling, 2.96, but HSE06 can overstate the gaps of such compounds, so either may be the nearer."], "on_the_method": {"known_error": "We have no test on bands as narrow as its holes', whose masses depend strongly on the functional, and whose real carriers often hop as small polarons."}}, "run_times": {"this_property": ["r²SCAN+rVV10 single point with band energies (14 atoms, 3×3×3 k-mesh, bands at 18 k-points): 14 s on 4 vCPUs (Intel Xeon).", "r²SCAN+rVV10 single point with band energies, 5 runs (14 atoms, 3×3×3 k-mesh): from 8 s (bands at 116 k-points) to 32 s (bands at 320 k-points) on 16 vCPUs, summing to 84 s.", "BoltzTraP2, band interpolation and Boltzmann transport (14 atoms, 8 bands, 416 irreducible k-points): 9 s on 4 vCPUs (AMD EPYC).", "Together these used 24 vCPU-minutes."]}}